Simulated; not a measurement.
{"formula": "Tl2CuGeCl6", "space_group": "Fm-3m", "property": "relaxed structure and formation energy", "method": {"name": "r²SCAN", "program": "our DFT code", "known_error": "On oxides and halides in our tests, it missed measured formation enthalpies by 0.07 eV per atom and volumes by 1% on average. Its competing phases and elements may have used any of our builds. Put on one zero, their energies agreed within 0.13 meV per atom in nine of ten, but about one magnetic run in fifty ended in another state."}, "notes": ["A learned potential took the relaxation's first steps, and DFT finished it. No distortion of lower symmetry was looked for, except any that an order of spins or orbitals brings, so the crystal may be unstable against one.", "The values with spin–orbit coupling rest on a further run, with no atom moved. All the others leave it out. In our tests on six compounds, our DFT code and VASP differed by 0.01 eV per atom on average in the coupling's effect on the formation energy.", "The hull is built from a list of measured and predicted phases of these elements, in the same method. Most of those were relaxed by a learned potential and then loosely by DFT, which in a few left the potential's cell as it was.", "In our tests the cohesive energies of 22 transition metals missed by 0.4 eV per atom on average, and a compound carries its elements' errors in proportion.", "Without spin–orbit coupling, which lowers free atoms of Tl, Pb, Bi and Po, the cohesive energy is too high.", "The states at the Fermi level are averaged over about 0.1 eV.", "The formation energy is relative to hcp Tl, fcc Cu, diamond Ge and Cl₂ molecules.", "Our list of phases has no other structure of this formula, so none was compared.", "r²SCAN binds monovalent Cu in halides too weakly against divalent Cu and the metal, by 0.3 to 0.5 eV for each Cu atom in our tests against measurement. So it makes the real CuCl, CuBr and CuI unstable, and halides with less Cu too stable."], "caution": "Some of these results are doubtful; see the notes after them.", "values": {"formation_energy_eV_per_atom": -0.991, "energy_above_hull_meV_per_atom": 29, "cohesive_energy_eV_per_atom": 2.96, "band_gap_eV": 0.0, "states_at_fermi_level_per_eV_per_atom": 0.13, "unenhanced_sommerfeld_coefficient_mJ_per_K2_per_mol_of_atoms": 0.3, "density_g_per_cm3": 5.19, "volume_Å3_per_atom": 24.26, "magnetic_order": "none", "formation_energy_with_spin_orbit_eV_per_atom": -0.952, "band_gap_with_spin_orbit_eV": 0.0, "states_at_fermi_level_with_spin_orbit_per_eV_per_atom": 0.13, "dimensions_of_bonding": 3, "is_polar": false, "nearest_neighbours_Å": {"Cu–Cl": 2.44, "Ge–Cl": 2.51, "Tl–Cl": 3.5}, "neighbours": {"Tl": "12 Cl at 3.50 Å [TlCl₁₂ cuboctahedron]", "Cu": "6 Cl at 2.44 Å [CuCl₆ octahedron]", "Ge": "6 Cl at 2.51 Å [GeCl₆ octahedron]", "Cl": "1 Cu at 2.44 Å, 1 Ge at 2.51 Å (Cu–Cl–Ge 180°) and 4 Tl at 3.50 Å"}, "lowest_mixture_of_other_formulas": [{"formula": "GeCl4", "space_group": "P2_1/c", "share_of_atoms": 0.5, "formation_energy_eV_per_atom": -1.099, "structure_is_from": "the Materials Project"}, {"formula": "TlCl", "space_group": "Cmcm", "share_of_atoms": 0.4, "formation_energy_eV_per_atom": -1.178, "structure_is_from": "the Materials Project"}, {"formula": "Cu", "share_of_atoms": 0.1}], "energy_above_that_mixture_meV_per_atom": 29}, "structure": {"cell": {"a": 9.901}, "sites": [["Tl", "8c", 0.25, 0.25, 0.25], ["Cu", "4a", 0, 0, 0], ["Ge", "4b", 0.5, 0.5, 0.5], ["Cl", "24e", 0.2464, 0, 0]], "relaxed_in": "r²SCAN", "before_relaxation": {"source": "a calculated one from the Open Quantum Materials Database", "space_group": "Fm-3m", "cell": {"a": 9.983}, "sites": [["Tl", "8c", 0.25, 0.25, 0.25], ["Cu", "4a", 0, 0, 0], ["Ge", "4b", 0.5, 0.5, 0.5], ["Cl", "24e", 0.2462, 0, 0]]}}, "notes_on_the_results": {"notes": ["Through its 12 Cl, Tl shares faces with 6 Tl, 4 Cu and 4 Ge, and corners with 12 Tl. Through its 6 Cl, Cu shares faces with 8 Tl, and corners with 6 Ge. Through its 6 Cl, Ge shares faces with 8 Tl, and corners with 6 Cu.", "No lower state came from starting with parallel or opposed spins.", "In our runs, under 1% of the halogen-rich crystals that began from a measured structure were metals without moments. So the real crystal may distort, split its valences or take moments, and have a gap, though HSE06 seldom opened one in such a metal's own structure."]}, "run_times": {"relaxation_and_ground_state": ["The learned potential PET-MAD, first guess at the structure, which DFT may not use (10 atoms): 14 s on 4 vCPUs (AMD EPYC).", "Our DFT code, r²SCAN single point, 7 runs: from 6 s (10 atoms, 5×5×5 k-mesh, light settings) to 26 s (20 atoms, 64 k-points, spin-polarised, light settings) on 4 vCPUs (Intel Xeon), summing to 90 s.", "Our DFT code, r²SCAN single point (20 atoms, 64 k-points, spin-polarised, light settings): 17 s on 16 vCPUs (Intel Xeon).", "Our DFT code, r²SCAN relaxation (10 atoms, 6×6×6 k-mesh, 5 steps): 17 s on 4 vCPUs (Intel Xeon).", "Our DFT code, r²SCAN relaxation (10 atoms, 7×7×7 k-mesh, 2 steps): 5 s on 16 vCPUs (Intel Xeon).", "Our DFT code, r²SCAN single point with band energies (10 atoms, 6×6×6 k-mesh, bands at 45 k-points): 13 s on 4 vCPUs (Intel Xeon).", "Our DFT code, r²SCAN single point with density of states (10 atoms, 4×4×4 k-mesh, 8×8×8 k-mesh for the density of states): 16 s on 4 vCPUs (Intel Xeon).", "Our DFT code, r²SCAN+SOC single point with density of states (10 atoms, 4×4×4 k-mesh, 8×8×8 k-mesh for the density of states): 18 s on 16 vCPUs (Intel Xeon).", "Together these used 21 vCPU-minutes."]}}